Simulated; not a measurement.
{"formula": "PbTiO3", "space_group": "P4mm", "property": "a dopant's or impurity's charge states, levels and formation energy", "of": {"defect": "interstitial Mn"}, "series": ["Guests between the atoms in PbTiO3 (P4mm)", "Mn between the atoms in different crystals"], "results": {"r²SCAN": {"method": {"name": "r²SCAN supercell at one k-point, searched from several starting structures in PBEsol, corrected for its size, and set against HSE06's band edges, with the energies of the states that are stable or nearly so from a larger supercell of 115 atoms", "program": "VASP 6.6.1 for the supercells and the alignment of the band edges, and our DFT code for the host's permittivities, gap in HSE06 and competing phases, with our own scripts for the search, the relaxations and the size correction", "known_error": "As it's run here, against 10 measured levels of interstitials (all in Si or Ge), this method was 0.08 eV off on average, or 7% of the gap (18% at worst), where guessing mid-gap is 27% off. Any that it didn't find in the gap (2) count as at its edge. That passed our mark. The tests of the method as it's run here weren't blind: the calculation, and our rules for which values count, were refined after results on those cases had been seen, though nothing was fitted to them. Formation energies were checked only for 8 interstitial 3d metals in Si, and were 0.43 eV (16%) from measured ones on average, and mostly too low.", "formation_energies": "They are VASP's, all lowered by 0.17 eV, which is our DFT code's difference from it on single points at a charge of +3, each with its own elements. That is because VASP's PAW files here are lighter."}, "values": {"host_band_gap_in_HSE06_eV": 3.06, "stable_charges": [3, 2, 1, 0], "further_charges_may_be_stable": true, "transition_levels": [{"charges": "+3/+2", "above_valence_band_eV": 1.71, "below_conduction_band_eV": 1.35}, {"charges": "+2/+1", "above_valence_band_eV": 2.95, "below_conduction_band_eV": 0.1}, {"charges": "+1/0", "above_valence_band_eV": null, "below_conduction_band_eV": null}], "formation_energy_with_fermi_level_at_valence_band_top_eV": {"+4": -2.95, "+3": -3.45, "+2": -1.75, "+1": 1.21, "0": null}, "formation_energy_with_fermi_level_in_mid_gap_eV": 1.13, "growth_for_these_energies": {"favours_the_defect": "most", "chemical_potentials_from_elements_at_0_K_eV": {"Mn": -1.57}, "in_equilibrium_with": ["elemental Pb", "solid MnTiO₃ from the Materials Project"]}, "unpaired_electrons": {"+3": 4, "+2": 3, "+1": 2}, "capture_of_a_carrier": {"charge_before": 2, "captures": "hole", "zero_phonon_line_eV": 1.71, "relaxation_energy_eV": 0.53, "mean_phonon_energy_meV": 47, "huang_rhys_factor": 11.2, "classical_barrier_to_nonradiative_capture_eV": 0.65, "emission_peak_if_radiative_eV": 1.18, "emission_width_at_300_K_eV": 0.44}}, "bader_charges": {"method": "Bader's partition of r²SCAN's density in our DFT code, on VASP's structures and spins, in units of e. They are usually much smaller than formal charges.", "by_the_cell's_charge": {"+3": {"guest": 1.62, "nearest_neighbours": [{"element": "O", "count": 4, "mean_charge": -1.24, "in_the_perfect_crystal": -1.27}]}, "+2": {"guest": 1.33, "nearest_neighbours": [{"element": "O", "count": 4, "mean_charge": -1.26, "in_the_perfect_crystal": -1.27}]}, "+1": {"guest": 1.27, "nearest_neighbours": [{"element": "O", "count": 4, "mean_charge": -1.27, "in_the_perfect_crystal": -1.27}]}}}, "second_code": {"method": "Our DFT code repeated the stable states in r²SCAN as single points on VASP's structures and spins, with its own PAW files and its own energies of the elements. It then searched each for a lower electronic state, with the spin free and the atoms held. The structures, the band edges, any change in a larger supercell and any hydrogen-like estimate are taken from the first calculation, so those aren't checked.", "levels_above_valence_band": {"(+3/+2)": {"VASP_eV": 1.71, "dft_eV": 1.74, "difference_as_percent_of_the_gap": 1.2}, "(+2/+1)": {"VASP_eV": 2.95, "dft_eV": 3.0, "difference_as_percent_of_the_gap": 1.6}}, "formation_energy_from_the_elements_in_mid_gap": {"dft_eV": -0.44, "difference_as_percent": -63.7}, "search_by_charge": {"+3": "It found no state more than 0.05 eV lower.", "+2": "It found no state more than 0.05 eV lower.", "+1": "It found no state more than 0.05 eV lower."}}}, "HSE06": {"method": {"name": "HSE06 supercell at one k-point, with the atoms relaxed from where r²SCAN left them after a search in PBEsol, and also from where the other hybrid did, and corrected for its size, with r²SCAN's changes of energy in a larger supercell of 115 atoms", "program": "Our DFT code, after the semilocal runs in VASP 6.6.1, with our own scripts for the search, the relaxations and the size correction", "known_error": "As it's run here, against 9 measured levels of interstitials (all in Si or Ge), this method was 0.13 eV off on average, or 12% of the gap (28% at worst), where guessing mid-gap is 26% off. Any that it didn't find in the gap (2) count as at its edge. That missed our pass mark, since it lacked over a fifth of the levels. It gave no value for 1 more. The tests of the method as it's run here weren't blind: the calculation, and our rules for which values count, were refined after results on those cases had been seen, though nothing was fitted to them."}, "values": {"host_band_gap_eV": 3.12, "stable_charges": [3, 2, 1, 0], "further_charges_may_be_stable": true, "transition_levels": [{"charges": "+3/+2", "above_valence_band_eV": 1.9, "below_conduction_band_eV": 1.21}, {"charges": "+2/+1", "above_valence_band_eV": 2.81, "below_conduction_band_eV": 0.3}, {"charges": "+1/0", "above_valence_band_eV": null, "below_conduction_band_eV": null}], "capture_of_a_carrier": {"charge_before": 2, "captures": "hole", "zero_phonon_line_eV": 1.9, "relaxation_energy_eV": 0.54, "mean_phonon_energy_meV": 49, "huang_rhys_factor": 11.2, "classical_barrier_to_nonradiative_capture_eV": 0.85, "emission_peak_if_radiative_eV": 1.36, "emission_width_at_300_K_eV": 0.45}}}, "DD-RSH-CAM": {"method": {"name": "DD-RSH-CAM supercell at one k-point, with the atoms relaxed from where r²SCAN left them after a search in PBEsol, and corrected for its size, with r²SCAN's changes of energy in a larger supercell of 115 atoms", "program": "Our DFT code, after the semilocal runs in VASP 6.6.1, with our own scripts for the search, the relaxations and the size correction", "known_error": "As it's run here, against 9 measured levels of interstitials (all in Si or Ge), this method was 0.23 eV off on average, or 20% of the gap (54% at worst), and mostly too high, where guessing mid-gap is 26% off. Any that it didn't find in the gap (2) count as at its edge. That missed our pass mark, since it lacked over a fifth of the levels. It gave no value for 1 more. The tests of the method as it's run here weren't blind: the calculation, and our rules for which values count, were refined after results on those cases had been seen, though nothing was fitted to them."}, "values": {"host_band_gap_eV": 3.86, "stable_charges": [7, 3, 2, 1, 0], "further_charges_may_be_stable": true, "transition_levels": [{"charges": "+7/+3", "above_valence_band_eV": 0.0, "below_conduction_band_eV": 3.86}, {"charges": "+3/+2", "above_valence_band_eV": 2.6, "below_conduction_band_eV": 1.26}, {"charges": "+2/+1", "above_valence_band_eV": 2.94, "below_conduction_band_eV": 0.92}, {"charges": "+1/0", "above_valence_band_eV": null, "below_conduction_band_eV": null}], "capture_of_a_carrier": {"charge_before": 2, "captures": "hole", "zero_phonon_line_eV": 2.6, "relaxation_energy_eV": 0.62, "mean_phonon_energy_meV": 49, "huang_rhys_factor": 12.6, "classical_barrier_to_nonradiative_capture_eV": 1.58, "emission_peak_if_radiative_eV": 1.98, "emission_width_at_300_K_eV": 0.48}}}}, "formation_energy_from_the_elements_in_mid_gap": {"about": "The guest comes from its element at 0 K, and any atom that it replaces returns to its own, so no compound limits their chemical potentials. The Fermi level is in the middle of HSE06's gap, and each method has its own lowest charge there. The elements have r²SCAN's structures and magnetic orders in each method, but for weak moments and moves worth under 0.05 eV, and any change that r²SCAN found in a larger supercell is added in each. Unless it's noted otherwise, the r²SCAN and rev-vdW-DF2 values are VASP's, shifted by our DFT code's difference from it on single points in r²SCAN. The HSE06 value comes from the same code and supercells as its levels, with no dispersion forces. The rev-vdW-DF2 value comes from single points in VASP on r²SCAN's structures and spins, at each charge within 0.5 eV of the lowest in r²SCAN. HSE06's and rev-vdW-DF2's formation energies haven't been checked against measurements. The charge in mid-gap is +3 in r²SCAN, +3 in HSE06, +2 in rev-vdW-DF2. HSE06's value rests on elemental Mn, and a hybrid is poorly suited to a magnetic metal.", "r²SCAN": {"program": "VASP, shifted towards our DFT code", "charge": 3, "energy_eV": -0.44}, "HSE06": {"program": "our DFT code", "charge": 3, "energy_eV": -0.74, "by_charge_with_fermi_level_at_valence_band_top_eV": {"+3": -5.41, "+2": -3.51, "+1": -0.7}}, "rev-vdW-DF2": {"program": "VASP, shifted towards our DFT code", "charge": 2, "energy_eV": 0.22}, "agreement": {"on_the_sign": "they disagree", "spread_eV": 0.96, "spread_as_percent_of_the_mean_size": 206}}, "explaining_quantities": {"about": "These are for the first supercell, and the charges that came out stable, except those whose energy is only an estimate. Each functional relaxes from the last one's structure, and stops once it's predicted to gain under 8 meV more (16 in r²SCAN, after its first step), so distances may be a few hundredths of an Å off its own minimum, or still the last one's. One k-point can split bonds that should be equal, by as much as 6% for a soft centre in a narrow gap, and so a splitting of that size doesn't show a real distortion. A guest's move off its site may be false too. Orbitals are Kohn–Sham ones at the supercell's one k-point, which misses the band edges, and count from that functional's own valence-band top with no correction for the cell's charge, so they aren't transition levels. The nearest atoms needn't all be bonded.", "host_band_edges_on_r²SCAN's_structure_with_the_mean_potentials_aligned": {"r²SCAN": {"valence_band_top_eV": 0.0, "conduction_band_bottom_eV": 2.14}, "HSE06": {"valence_band_top_eV": -0.37, "conduction_band_bottom_eV": 2.69}}, "host_static_permittivity_in_r²SCAN_principal_values": [16.8, 52.2, 52.2], "r²SCAN": {"moments_and_shares": "within VASP's atomic spheres", "by_charge": {"+3": {"nearest_atoms_Å": {"O": [1.86, 1.86, 1.86, 1.86]}, "largest_move_of_a_host_atom_Å": 1.07, "the_cell's_moment_μB": 4, "moment_on_the_guest_μB": 3.47, "highest_filled_orbital": {"eV": -0.38, "percent_on_the_guest": 18}, "lowest_empty_orbital": {"eV": 1.74, "percent_on_the_guest": 60}}, "+2": {"nearest_atoms_Å": {"O": [1.87, 1.87, 1.87, 1.87]}, "largest_move_of_a_host_atom_Å": 0.9, "the_cell's_moment_μB": 3, "moment_on_the_guest_μB": 2.85, "highest_filled_orbital": {"eV": 1.36, "percent_on_the_guest": 57}, "lowest_empty_orbital": {"eV": 1.99, "percent_on_the_guest": 5}}, "+1": {"nearest_atoms_Å": {"O": [1.89, 1.89, 1.89, 1.89]}, "largest_move_of_a_host_atom_Å": 0.92, "the_cell's_moment_μB": 2, "moment_on_the_guest_μB": 2.74, "highest_filled_orbital": {"eV": 1.82, "percent_on_the_guest": 10}, "lowest_empty_orbital": {"eV": 2.28, "percent_on_the_guest": 2}}}}, "HSE06": {"moments_and_shares": "Hirshfeld's and Voronoi's, in our DFT code", "by_charge": {"+3": {"nearest_atoms_Å": {"O": [1.85, 1.85, 1.85, 1.85]}, "largest_move_of_a_host_atom_Å": 1.17, "the_cell's_moment_μB": 4, "moment_on_the_guest_μB": 3.49, "highest_filled_orbital": {"eV": -0.5, "percent_on_the_guest": 6}, "lowest_empty_orbital": {"eV": 2.78, "percent_on_the_guest": 49}}, "+2": {"nearest_atoms_Å": {"O": [1.87, 1.87, 1.87, 1.87]}, "largest_move_of_a_host_atom_Å": 0.98, "the_cell's_moment_μB": 3, "moment_on_the_guest_μB": 2.83, "highest_filled_orbital": {"eV": 1.48, "percent_on_the_guest": 51}, "lowest_empty_orbital": {"eV": 3.02, "percent_on_the_guest": 3}}, "+1": {"nearest_atoms_Å": {"O": [1.87, 1.88, 1.88, 1.89]}, "largest_move_of_a_host_atom_Å": 0.96, "the_cell's_moment_μB": 2, "moment_on_the_guest_μB": 2.77, "highest_filled_orbital": {"eV": 1.92, "percent_on_the_guest": 6}, "lowest_empty_orbital": {"eV": 3.2, "percent_on_the_guest": 0}}}}, "DD-RSH-CAM": {"moments_and_shares": "Hirshfeld's and Voronoi's, in our DFT code", "by_charge": {"+7": {"nearest_atoms_Å": {"O": [1.83, 1.83, 1.85, 1.85]}, "largest_move_of_a_host_atom_Å": 0.99, "the_cell's_moment_μB": 4, "moment_on_the_guest_μB": 3.56, "highest_filled_orbital": {"eV": -0.31, "percent_on_the_guest": 0}, "lowest_empty_orbital": {"eV": 1.06, "percent_on_the_guest": 7}}, "+3": {"nearest_atoms_Å": {"O": [1.85, 1.85, 1.85, 1.85]}, "largest_move_of_a_host_atom_Å": 1.22, "the_cell's_moment_μB": 4, "moment_on_the_guest_μB": 3.65, "highest_filled_orbital": {"eV": -0.55, "percent_on_the_guest": 2}, "lowest_empty_orbital": {"eV": 3.74, "percent_on_the_guest": 38}}, "+2": {"nearest_atoms_Å": {"O": [1.86, 1.86, 1.86, 1.86]}, "largest_move_of_a_host_atom_Å": 1.0, "the_cell's_moment_μB": 3, "moment_on_the_guest_μB": 3.1, "highest_filled_orbital": {"eV": 1.88, "percent_on_the_guest": 43}, "lowest_empty_orbital": {"eV": 3.77, "percent_on_the_guest": 2}}, "+1": {"nearest_atoms_Å": {"O": [1.86, 1.87, 1.87, 1.87]}, "largest_move_of_a_host_atom_Å": 0.98, "the_cell's_moment_μB": 2, "moment_on_the_guest_μB": 3.09, "highest_filled_orbital": {"eV": 1.82, "percent_on_the_guest": 42}, "lowest_empty_orbital": {"eV": 3.9, "percent_on_the_guest": 1}}}}}, "structure": {"host": {"relaxed_in": "r²SCAN", "relaxed_by": "our DFT code", "cell": {"a": 3.842, "c": 4.483}, "sites": [["Pb", "1a", 0, 0, 0], ["Ti", "1b", 0.5, 0.5, 0.4515], ["O", "1b", 0.5, 0.5, 0.8398], ["O", "2c", 0.5, 0, 0.3487]], "starting_structure": "a measured one from the Crystallography Open Database"}, "defect_in_r²SCAN": {"supercell_vectors_Å": [[7.685, -3.842, 4.483], [3.842, 7.685, -4.483], [-3.842, 7.685, 4.483]], "the_16_nearest_atoms_from_the_guest_by_charge_Å": {"+3": [["O", 1.86, 0.0, 0.03], ["O", 0.0, 1.86, 0.04], ["O", -0.01, -1.86, 0.01], ["O", -1.86, 0.0, 0.02], ["Pb", -0.05, 0.01, -2.76], ["Ti", 2.0, -2.01, 0.38], ["Ti", 2.01, 2.01, 0.43], ["Ti", -2.02, 2.0, 0.4], ["Ti", -2.02, -2.01, 0.4], ["Pb", -0.03, -0.05, 2.97], ["O", 1.99, 1.97, 2.19], ["O", 2.0, -2.04, 2.13], ["O", -2.02, 2.0, 2.15], ["O", -2.01, -2.02, 2.15], ["O", 1.88, -1.89, -2.43], ["O", 1.9, 1.92, -2.44]], "+2": [["O", 0.0, 1.87, 0.01], ["O", 0.0, -1.87, 0.01], ["O", 1.87, 0.01, 0.0], ["O", -1.87, 0.0, 0.02], ["Pb", -0.01, 0.02, -2.62], ["Ti", 1.99, 1.99, 0.42], ["Ti", 1.99, -1.99, 0.38], ["Ti", -2.0, 1.99, 0.4], ["Ti", -1.99, -1.99, 0.38], ["Pb", -0.02, -0.03, 2.93], ["O", 1.96, 1.94, 2.18], ["O", -1.99, 2.0, 2.15], ["O", -1.98, -2.02, 2.14], ["O", 1.99, -2.02, 2.14], ["O", -1.85, -1.85, -2.5], ["O", 1.88, -1.87, -2.48]], "+1": [["O", 0.0, 1.89, -0.03], ["O", 1.89, 0.01, -0.04], ["O", 0.0, -1.89, -0.03], ["O", -1.89, 0.01, -0.02], ["Pb", 0.0, 0.04, -2.67], ["Ti", 1.97, -1.97, 0.35], ["Ti", -1.97, -1.97, 0.34], ["Ti", -1.97, 1.98, 0.35], ["Ti", 1.97, 1.97, 0.38], ["Pb", -0.02, -0.02, 2.9], ["O", 1.95, 1.94, 2.14], ["O", -1.99, 2.0, 2.11], ["O", -1.99, -2.01, 2.1], ["O", 1.99, -2.0, 2.11], ["O", -1.84, -1.84, -2.52], ["O", 1.87, -1.86, -2.51]]}}}, "notes": {"on all the methods": ["Charges from +7 to +1 were calculated, in a supercell of 60 atoms whose images lie 9.7 Å apart. There, at one mean-value k-point, away from Γ, VASP relaxed 147 defect structures with PBEsol, and then, with r²SCAN, the best at each charge that the defect held. A relaxation stops, often at its first step in the second functional, once it is predicted to gain under 4 meV more in the first or 8 meV in the second (16 after its first step), and that gain is counted. One that runs out of steps may have up to 50 meV left. The size correction (after Kumagai and Oba) uses a static permittivity of 17 to 52 by axis. Of the structures in PBEsol, 84 began from random places, at charges of +4, +3, +2 and +1, and one of these came to no usable end. An earlier best structure at each such charge was also relaxed further in PBEsol, towards a tolerance of 0.2 meV. Where PBEsol left other forms near the best there, the lowest few were relaxed in r²SCAN too. Last, five in PBEsol began from the best structure of a nearby charge. That stage found no clearly lower state that is counted.", "Only its likeliest places and some random ones were calculated, so a lower one may have been missed.", "A guest that takes a host atom's site, and leaves that atom between the others, can count as this defect too, but the search often misses such forms. The values aren't compared with those of the two as separate defects, which may cost less.", "Only the nearest neighbours are listed, so longer bonds may be left out.", "Every value leaves out spin–orbit coupling, which in r²SCAN narrows the host's gap by 0.02 eV (1%).", "The host was relaxed with its symmetry kept. On a coarser k-mesh that both codes took, VASP's gap with the supercell's PAW files differs from our DFT code's in HSE06 by −0.065 eV (−2.1%), and in DD-RSH-CAM by −0.062 eV (−1.7%). The conduction-band bottom is set by our DFT code's gap, so depths below it from VASP's cells would change by as much against VASP's own.", "DD-RSH-CAM's share of exact exchange comes from the electronic permittivity in r²SCAN, and wasn't made self-consistent. Fitted to the screening in the random-phase approximation on r²SCAN's bands, its inverse range is 1.40 Å⁻¹.", "The search can still miss a lower structure. In 91 settled defects of a random sample, twelve further random starting structures at each charge that they held lowered the least energy at some Fermi level by over 0.1 eV in 11, in r²SCAN's first supercell. The median of those falls was 0.4 eV (17% of the gap), and the largest 1.9 eV. Counting unstable charges too, 27 of 424 states fell by over 0.1 eV. This record's search had one more round than was tested there, and how often that still misses a structure wasn't measured.", "To scale any error here, 0.1 eV is 3.3% of this crystal's gap in HSE06. The tests and other runs of ours that the methods' notes cite mostly used earlier builds of the programs."], "on r²SCAN": ["Aligned by the mean electrostatic potential, HSE06's valence-band top lies 0.37 eV below r²SCAN's, and its conduction-band bottom 0.55 eV above r²SCAN's, whose gap is 2.14 eV with the supercell's settings. Unless it is said below, a deep level stays put while those edges move, so its depth changes by that edge's shift.", "With r²SCAN, VASP also relaxed the states that are stable or nearly so in a larger supercell, of 115 atoms whose images lie 12.2 Å apart, and corrected them likewise. That changed their energies by −0.10 eV at +3, −0.08 eV at +2 and +0.08 eV at +1. The results include those changes, while the structures and the relaxation that follows a capture are the first cell's. Any other charge takes the change of the nearest one that was repeated. Counting from the valence-band top, the first cell alone gave (+3/+2) at 1.69 eV; (+2/+1) at 2.79 eV; (+1/0) not settled. A still larger cell might move (+2/+1) and the formation energy by up to as much again, either way.", "The level (+1/0) isn't given: a further electron may well be held like the one before it, but this method can't show how deeply. It isn't known whether the defect can turn negative. At a charge of +1 the electron has a wide orbital made of the band's own states, so that electron's energy is counted from the conduction-band bottom, and moves with it from r²SCAN to HSE06.", "At a charge of +3, with four unpaired electrons and 91% of the atoms' spin on one Mn, it has 4 O at 1.86 Å, and one Pb atom has moved 1.1 Å away from it. At a charge of +2, with three unpaired electrons and 91% of the atoms' spin on one Mn, it has 4 O at 1.87 Å, and one Pb atom has moved 0.9 Å away from it. At a charge of +1, with two unpaired electrons and 68% of the atoms' spin on one Mn, it has 4 O at 1.89 Å, and one Pb atom has moved 0.9 Å away from it.", "From its element at 0 K, whatever else that would form, it costs 1.57 eV less.", "At a charge of +2 the defect can capture a hole from the valence-band top, which frees 1.71 eV. The atoms then move, by 2.7 amu^½ Å in mass-weighted distance, and give 0.53 eV to phonons, so the emission peaks at 1.18 eV. Of that relaxation, 0.25 eV is the correction for the cell's size, mostly for the ions' polarisation beyond it. The motion and its forces are only those within the cell. By the forces that set off that motion, the phonons' mean energy is 47 meV, and so the Huang–Rhys factor is 11. That makes the band 0.37 eV wide at half its height in the cold, and 0.44 eV at 300 K. The two states' parabolas cross 0.65 eV up, which is the classical barrier to capture without light. Any error in HSE06's gap passes into these energies. Stiff modes rule the phonons' mean energy, so the Huang–Rhys factor is a lower bound. This isn't the light of a transition within Mn's own d or f shells, which wasn't calculated. In our tests of an earlier version of this method in GaN, emission peaks were 0.15 to 0.9 eV too low, or 4 to 26% of its gap.", "Where Mn has a partly filled d or f shell, its levels are less sure, since r²SCAN misplaces such a shell. At a charge of +5 a state with four unpaired electrons lay lowest in PBEsol, but had some of its charge in a band. So the one that was kept, with two unpaired electrons, may be an excited state, and that charge more stable than it seems.", "These numbers aren't settled, and are only for information. With the Fermi level at the valence-band top, the formation energy came out at −2.49 eV at a charge of +7, −1.47 eV at +6 and 4.25 eV or less at 0. A bound isn't a run's energy, but that of the next charge with a weakly bound carrier added.", "No formation energy is given at a charge of +5, where the spin that lay lowest in PBEsol had some of its charge in a band, so that the one that was kept may be an excited state.", "O₂ is taken as no richer than at 1000 K and 1 bar, and all else is at 0 K. With the Fermi level less than 1.15 eV above the valence-band top its energy is below zero, so it would form until it had pushed the Fermi level back.", "At a charge of +4, where it isn't stable, the last carriers may be the band's own, which only so small a cell holds near the defect. In such a compound of Pb and Ti, HSE06's gap may be too wide as well as too narrow, and the levels' depths err with it. The edges' error also passes into the formation energies of charged states, and of those with a shallow or localised carrier.", "The chemical potentials rest on energies at 0 K in r²SCAN, by our DFT code, of the elements, the host and any competing phases, each relaxed within its symmetry and searched for lower magnetic states in small cells. Those phases were picked from lists of known and predicted crystals by earlier calculations and learned potentials' estimates, so one may have been missed. Unmeasured cells that seem to be only the host with a little of the guest weren't counted."], "on HSE06": ["Our DFT code then relaxed the perfect cell and nine of the defect's structures in HSE06, on the same lattice. The perfect cell's atoms moved by up to 0.04 Å, which gained 0.22 eV, and the defect's structures were given the same moves beforehand. The valence-band top and the gap of 3.12 eV are HSE06's by our DFT code for the crystal's own cell, whose atoms were relaxed likewise, but on a k-mesh and with its symmetry kept. That widened the gap by 0.06 eV.", "At each structure's end our DFT code searched for a lower electronic state, with the net spin free. The atoms were held in that search, so it can miss a state that is lower only once they have moved. For the states that count it found none more than 0.03 eV lower.", "At a charge of +1 the defect was also relaxed from the structure and spin that it has in DD-RSH-CAM, which gave the state that counts, whose gain on relaxing is from there.", "With r²SCAN, VASP also relaxed the states that are stable or nearly so in a larger supercell, of 115 atoms whose images lie 12.2 Å apart, and corrected them likewise. That changed their energies by −0.10 eV at +3, −0.08 eV at +2 and +0.08 eV at +1. HSE06 wasn't run in that cell, and its energies at those charges are given the same changes. A still larger cell might move a level by up to as much again, either way. Any other charge takes the change of the nearest one that was repeated.", "As the Fermi level rises through the gap, the defect's charge goes from +3 to +2, then +1, then 0. (+3/+2) lies 1.90 eV above the valence-band top and 1.21 eV below the conduction-band bottom. (+2/+1) lies 2.81 eV above the valence-band top and 0.30 eV below the conduction-band bottom. (+1/0) isn't settled: at a charge of 0, a further electron may well be held like the one before it, but this method can't show by how much. It isn't known whether the defect can turn negative.", "Counting from the valence-band top, the study from r²SCAN's energies, in HSE06's gap of 3.06 eV on r²SCAN's structure, has (+3/+2) at 1.71 eV; (+2/+1) at 2.95 eV; (+1/0) not settled.", "At a charge of +3, with four unpaired electrons and 87% of the atoms' spin on one Mn, it has 4 O at 1.85 Å, and one Pb atom has moved 1.2 Å away from it. At a charge of +2, with three unpaired electrons and 87% of the atoms' spin on one Mn, it has 4 O at 1.87 Å, and one Pb atom has moved 1.0 Å away from it. At a charge of +1, with two unpaired electrons and 70% of the atoms' spin on one Mn, it has 4 O at 1.88 Å, and one Pb atom has moved 1.0 Å away from it.", "The defect's own relaxation in HSE06 gained 0.12 eV at +7, 0.11 eV at +6, 0.06 eV at +5, 0.05 eV at +4, 0.07 eV at +3, 0.05 eV at +2 and 0.07 eV at +1.", "At a charge of +2 the defect can capture a hole from the valence-band top, which frees 1.90 eV. The atoms then move, by 3.1 amu^½ Å in mass-weighted distance, and give 0.54 eV to phonons, so the emission peaks at 1.36 eV. Of that relaxation, 0.22 eV is the correction for the cell's size, mostly for the ions' polarisation beyond it. The motion and its forces are only those within the cell. By the forces that set off that motion, the phonons' mean energy is 49 meV, and so the Huang–Rhys factor is 11. That makes the band 0.38 eV wide at half its height in the cold, and 0.45 eV at 300 K. The two states' parabolas cross 0.85 eV up, which is the classical barrier to capture without light. Any error in HSE06's gap passes into these energies. Stiff modes rule the phonons' mean energy, so the Huang–Rhys factor is a lower bound. This isn't the light of a transition within Mn's own d or f shells, which wasn't calculated. This hybrid's light, as it's calculated here, wasn't checked against measurement.", "Where Mn has a partly filled d or f shell, its levels are less sure, since its starting structures and spins come from semilocal functionals, and a hybrid too can misplace such a shell.", "In such a compound of Pb and Ti, HSE06's gap may be too wide as well as too narrow, and the levels' depths err with it."], "on DD-RSH-CAM": ["Our DFT code then relaxed the perfect cell and eight of the defect's structures in DD-RSH-CAM, on the same lattice. The perfect cell's atoms moved by up to 0.05 Å, which gained 0.43 eV, and the defect's structures were given the same moves beforehand. The valence-band top and the gap of 3.86 eV are DD-RSH-CAM's by our DFT code for the crystal's own cell, whose atoms were relaxed likewise, but on a k-mesh and with its symmetry kept. That widened the gap by 0.10 eV. DD-RSH-CAM's share of exact exchange falls from 100% at short range to 17% at long range, which is the inverse of the crystal's electronic permittivity, and is half way between at 0.3 Å. Where a band edge is made of d levels whose shell isn't full, DD-RSH-CAM's gap can be far too wide: by 1 to 3 eV in the monoxides from MnO to NiO (Liu et al., 2020, J. Phys.: Condens. Matter 32, 015502). In our tests it is 0.7 eV too wide in TiO₂, whose shell is empty, and in LiCoO₂, whose cobalt has no moment, it is 6.5 eV where HSE06 gives 4.2.", "At each structure's end our DFT code searched for a lower electronic state, with the net spin free. The atoms were held in that search, so it can miss a state that is lower only once they have moved. For the states that count it found none more than 0.03 eV lower.", "With r²SCAN, VASP also relaxed the states that are stable or nearly so in a larger supercell, of 115 atoms whose images lie 12.2 Å apart, and corrected them likewise. That changed their energies by −0.10 eV at +3, −0.08 eV at +2 and +0.08 eV at +1. DD-RSH-CAM wasn't run in that cell, and its energies at those charges are given the same changes. A still larger cell might move a level by up to as much again, either way. Any other charge takes the change of the nearest one that was repeated.", "As the Fermi level rises through the gap, the defect's charge goes from +7 to +3, then +2, then +1, then 0. (+7/+3) lies 0.00 eV above the valence-band top and 3.86 eV below the conduction-band bottom. It takes more than one electron at once (negative U), and there the charge +6 lies 1.20 eV higher, +5 lies 0.93 eV higher and +4 lies 0.35 eV higher. (+3/+2) lies 2.60 eV above the valence-band top and 1.26 eV below the conduction-band bottom. (+2/+1) lies 2.94 eV above the valence-band top and 0.92 eV below the conduction-band bottom. (+1/0) isn't settled: at a charge of 0, a further electron may well be held like the one before it, but this method can't show by how much. It isn't known whether the defect can turn negative.", "Counting from the valence-band top, the study from r²SCAN's energies, in HSE06's gap of 3.1 eV, has (+3/+2) at 1.71 eV; (+2/+1) at 2.95 eV; (+1/0) not settled. That puts (+3/+2) 1.35 eV and (+2/+1) 0.10 eV below HSE06's conduction-band bottom.", "At a charge of +3, with four unpaired electrons and 91% of the atoms' spin on one Mn, it has 4 O at 1.85 Å, and one Pb atom has moved 1.2 Å away from it. At a charge of +2, with three unpaired electrons and 86% of the atoms' spin on one Mn, it has 4 O at 1.86 Å, and one Pb atom has moved 1.0 Å away from it. At a charge of +1, with two unpaired electrons and 69% of the atoms' spin on one Mn, it has 4 O at 1.87 Å, and one Pb atom has moved 1.0 Å away from it. At a charge of +7, with four unpaired electrons and 66% of the atoms' spin on one Mn, it has 4 O at 1.84 Å, and one Pb atom has moved 1.0 Å away from it.", "The defect's own relaxation in DD-RSH-CAM gained 0.28 eV at +7, 1.67 eV at +6, 1.20 eV at +5, 0.14 eV at +4, 0.13 eV at +3, 0.10 eV at +2 and 0.54 eV at +1.", "At a charge of +2 the defect can capture a hole from the valence-band top, which frees 2.60 eV. The atoms then move, by 3.3 amu^½ Å in mass-weighted distance, and give 0.62 eV to phonons, so the emission peaks at 1.98 eV. Of that relaxation, 0.22 eV is the correction for the cell's size, mostly for the ions' polarisation beyond it. The motion and its forces are only those within the cell. By the forces that set off that motion, the phonons' mean energy is 49 meV, and so the Huang–Rhys factor is 13. That makes the band 0.41 eV wide at half its height in the cold, and 0.48 eV at 300 K. The two states' parabolas cross 1.6 eV up, which is the classical barrier to capture without light. Any error in DD-RSH-CAM's gap passes into these energies. Stiff modes rule the phonons' mean energy, so the Huang–Rhys factor is a lower bound. This isn't the light of a transition within Mn's own d or f shells, which wasn't calculated. This hybrid's light, as it's calculated here, wasn't checked against measurement.", "Where Mn has a partly filled d or f shell, its levels are less sure, since its starting structures and spins come from semilocal functionals, and a hybrid too can misplace such a shell. That near the valence-band top, and at so high a charge, (+7/+3) may not lie in the gap at all, given the error of the correction for the cell's size. At a charge of +7 the correction for the cell's size is 1.3 eV. It takes the charge as a point, and hasn't been tested here at so high a charge, so what rests on that state is less sure than usual."]}, "run_times": ["HSE06 single point, with a search for lower states, in our DFT code, 2 runs (60 to 61 atoms): 339 to 646 s each on 8 vCPUs (AMD EPYC, Intel Xeon).", "HSE06 relaxation, with a search for lower states, in our DFT code, 10 runs (60 to 61 atoms): 222 to 1,717 s each on 8 vCPUs (AMD EPYC, Intel Xeon).", "HSE06 band edges of the host in our DFT code (5 atoms): 8 s on 16 vCPUs (AMD EPYC).", "HSE06 relaxation of the host's own cell in our DFT code (5 atoms): 46 s on 8 vCPUs (Intel Xeon).", "HSE06 band edges of the host in our DFT code (5 atoms): 23 s on 8 vCPUs (Intel Xeon).", "DD-RSH-CAM single point, with a search for lower states, in our DFT code, 2 runs (60 to 61 atoms): 418 to 876 s each on 8 vCPUs (AMD EPYC, Intel Xeon).", "DD-RSH-CAM relaxation, with a search for lower states, in our DFT code, 10 runs (60 to 61 atoms): 459 to 5,749 s each on 8 vCPUs (AMD EPYC, Intel Xeon).", "DD-RSH-CAM band edges of the host in our DFT code (5 atoms): 13 s on 16 vCPUs (AMD EPYC).", "DD-RSH-CAM relaxation of the host's own cell in our DFT code (5 atoms): 74 s on 8 vCPUs (Intel Xeon).", "DD-RSH-CAM band edges of the host in our DFT code (5 atoms): 29 s on 8 vCPUs (AMD EPYC).", "HSE06 single point of a reference in our DFT code (29 atoms): 1,838 s on 8 vCPUs (AMD EPYC).", "r²SCAN single point, with a search for lower states, in our DFT code, 4 runs (60 to 61 atoms): 53 to 140 s each on 8 vCPUs (Intel Xeon).", "r²SCAN single point of a reference in our DFT code (29 atoms): 104 s on 8 vCPUs (AMD EPYC)."]}